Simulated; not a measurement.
{"formula": "Li2HgGeF8", "space_group": "C2/m", "property": "Bader charges", "method": {"name": "r²SCAN, with Bader's analysis of the density", "program": "our DFT code", "known_error": "In our tests on over 100 crystals, our DFT code's and VASP's mean charges of an element differed by 0.01 e in the median, and by about 0.3 e at most, in perchlorates, where our DFT code's match a calculation with all the electrons."}, "notes": ["A Bader charge is not an oxidation state: in a salt it's usually smaller, and in an alloy it also counts how the atoms share the space.", "Our own script averages the atoms' charges, and gives any maximum of the density on a bond between two like atoms of a non-metal or metalloid to those atoms.", "The values leave out spin–orbit coupling.", "The remaining notes are on the crystal's structure and ground state.", "The gap of a halide in r²SCAN is typically 25 to 35% too narrow, by our tests."], "values": {"mean_charges_e": {"Li": 0.93, "Hg": 1.32, "Ge": 2.81, "F": -0.75}, "mean_basin_volumes_Å3": {"Li": 3.3, "Hg": 18.8, "Ge": 5.4, "F": 14.0}}, "structure": {"cell": {"a": 6.584, "b": 6.354, "c": 6.864, "beta": 94.48}, "sites": [["Li", "4i", 0.4773, 0, 0.7525], ["Hg", "2a", 0, 0, 0], ["Ge", "2c", 0, 0, 0.5], ["F", "4i", 0.2706, 0, 0.5117], ["F", "4i", 0.3135, 0, -0.0017], ["F", "8j", 0.0082, 0.2004, 0.6898]], "relaxed_in": "r²SCAN", "starting_structure": "a calculated one from the Alexandria database"}, "ground_state": {"method": "r²SCAN", "program": "our DFT code", "energy_above_hull_meV_per_atom": 49, "magnetic_order": "none"}, "run_times": {"this_property": ["Our DFT code, r²SCAN single point with Bader charges (12 atoms, 256 k-points): 25 s on 4 vCPUs (Intel Xeon)."]}}